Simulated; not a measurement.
{"formula": "Rb2NaCrO4", "space_group": "P2_1", "property": "magnetic ground state among collinear orders", "method": {"name": "r²SCAN+U (U = 1 eV on Cr)", "program": "dft", "known_error": "On oxides and halides with a U in our tests, it told rightly whether a magnet has a net moment or is an antiferromagnet in 158 of 184, missed measured ordered moments by 0.3 μB on average, and gave an order to 10 of 11 that really have none. Its competing phases and elements may have used any of our builds. Put on one zero, their energies agreed within 0.13 meV per atom in nine of ten, but about one magnetic run in fifty ended in another state."}, "notes": ["The moments are spins alone, and a site's is that within a sphere whose radius is about 0.4 of its atom's shortest bond.", "With a U, an order of the d orbitals can distort a crystal far more than it really does."], "caution": "Some of these results are doubtful; see the notes after them.", "structure": {"cell": {"a": 5.912, "b": 5.983, "c": 7.895, "beta": 92.78}, "sites": [["Rb", "2a", 0.1292, 0, 0.1744], ["Rb", "2a", 0.3062, 0.5029, 0.5138], ["Na", "2a", 0.382, 0.5012, 0.0295], ["Cr", "2a", 0.1984, 0.0024, 0.7442], ["O", "2a", 0.07, 0.4974, 0.1865], ["O", "2a", 0.2002, 0.0109, 0.53], ["O", "2a", 0.3361, 0.7737, 0.8271], ["O", "2a", 0.3414, 0.2322, 0.8214]], "relaxed_in": "r²SCAN+U (U = 1 eV on Cr)", "starting_structure": "a guess, made by putting other elements into another crystal's structure, and relaxing or resizing it with learned potentials"}, "values": {"magnetic_order": "ferromagnetic", "kind_of_order_is_decided_in_this_method": false, "net_moment_μB_per_formula_unit": 1.0, "magnetisation_T": 0.084, "site_moments_μB": {"Cr": 0.77}, "list_of_orders": [{"order": "parallel spins", "energy_meV_per_magnetic_atom": 0}, {"order": "spins opposed in all of the Cr–Cr pairs at 5.33 Å, none at 5.63 Å and none at 5.91 Å", "energy_meV_per_magnetic_atom": 0.5}, {"order": "spins opposed in none of the Cr–Cr pairs at 5.33 Å, all at 5.63 Å and all at 5.91 Å", "energy_meV_per_magnetic_atom": 0.8}, {"order": "spins opposed in none of the Cr–Cr pairs at 5.33 Å, none at 5.63 Å and all at 5.91 Å", "energy_meV_per_magnetic_atom": 1.0}]}, "ground_state": {"method": "r²SCAN+U", "program": "dft", "energy_above_hull_meV_per_atom": 0}, "notes_on_the_results": {"notes": ["By their coarse meshes of k-points, the list's energies can be several meV off.", "The crystal's relaxation began in space group P2_1/m with 16 atoms in the primitive cell, and didn't keep that symmetry.", "The magnetic order is undecided, since the lowest states are too close to rank with confidence. One of them has opposed spins and no net moment, and the values are for another.", "This is the lowest state found from 11 collinear starts. The list's distances and energies, per Cr, are from rougher runs with fewer k-points, on the structure relaxed from parallel spins. With the full k-points, and relaxed only where that promised a gain, the best other state lies 0.5 meV per Cr higher. In the rougher runs, an opposed order at +1.4 meV per Cr has a gap in r²SCAN+U that is 0.09 eV wider than parallel spins'. The list leaves out further states, from +1.2 up.", "The electrons with a U may settle in several states, and this is the lowest that a search found in this cell. The orbitals with a U have less symmetry than the starting structure, and the atoms were free to follow.", "In our tests on oxides of tetravalent or pentavalent Cr, so narrow a gap in r²SCAN with a U was typically a quarter of HSE06's. So it may be several times too narrow, though the only one that we could set against measurement was too wide."]}}